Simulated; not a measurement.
{"formula": "C3H3Br2Cu2N3", "space_group": "P6_3mc", "property": "spin–orbit splittings at the band edges", "method": {"name": "r²SCAN with spin–orbit coupling", "program": "dft", "known_error": "In our tests on 11 semiconductors with no atom heavier than tellurium, r²SCAN's split-off energies were typically 5% under the measured ones (in Carrier and Wei, arXiv:cond-mat/0403409), while its gaps are usually too narrow, and its spin splittings have had only one test against measurement (Sakano et al., arXiv:1205.3005)."}, "notes": ["The bands, and so the gap, were made self-consistent with spin–orbit coupling, with no atom moved.", "Coordinates of k are in the reciprocal axes of the conventional cell.", "The remaining notes are on the crystal's structure and ground state.", "r²SCAN binds monovalent Cu in halides too weakly against divalent Cu and the metal, by 0.3 to 0.5 eV for each Cu atom in our tests against measurement. So it makes the real CuCl, CuBr and CuI unstable, and halides with less Cu too stable.", "r²SCAN+rVV10 puts Cu's and Ag's filled d levels too high, so such a compound's gap is typically 0.6 to 1.1 eV too narrow, and can close."], "values": {"r²SCAN_gap_without_the_coupling_eV": 0.93, "r²SCAN_gap_with_the_coupling_eV": 0.9, "valence_top_at": "Γ", "conduction_bottom_at": "near k = (0, 0, 0.42)", "valence_spin_splitting_meV": 0, "valence_spin_splitting_coefficient_α_eV_Å": "under 0.05", "conduction_spin_splitting_meV": 0}, "structure": {"cell": {"a": 14.071, "c": 6.31}, "sites": [["Cu", "6c", 0.0988, 0.9012, 0], ["Cu", "6c", 0.4649, 0.5351, 0.4847], ["C", "6c", 0.2416, 0.7584, 0.472], ["C", "12d", 0.1081, 0.3775, 0.238], ["N", "6c", 0.1672, 0.8328, 0.1625], ["N", "12d", 0.1424, 0.4521, 0.3929], ["H", "6c", 0.2684, 0.7316, 0.6094], ["H", "12d", 0.0267, 0.3487, 0.1738], ["Br", "6c", 0.095, 0.905, 0.622], ["Br", "6c", 0.4404, 0.5596, 0.8747]], "relaxed_in": "r²SCAN+rVV10", "starting_structure": "a measured one from the Crystallography Open Database"}, "ground_state": {"method": "r²SCAN+rVV10", "program": "dft", "energy_above_hull_meV_per_atom": 186, "magnetic_order": "none"}, "notes_on_the_results": {"notes": ["Without the coupling, neither edge is a threefold level that lies clear of the other bands, so no split-off energy is given.", "Spins at the valence edge: the band's two branches lie within 1 meV of each other. Near Γ they have no splitting that is linear in k, or one with a coefficient under 0.05 eV Å.", "Spins at the conduction edge: the band's two branches lie within 1 meV of each other. The edge lies 0.083 Å⁻¹ from A, where time reversal makes them meet, and 5.7 meV lower than the band there. That is more than the splitting, so the edge has been moved by something else, and no linear coefficient describes it."]}, "run_times": {"this_property": ["r²SCAN single point, 2 runs (78 atoms): 14 s (16 k-points) and 32 s (54 k-points) on 16 vCPUs (AMD EPYC).", "r²SCAN single point with band energies, 2 runs (78 atoms, 45 k-points): 34 s (bands at 9 k-points) and 75 s (bands at 37 k-points) on 16 vCPUs (AMD EPYC).", "r²SCAN+SOC single point with band energies (78 atoms, 20 k-points, with a search for the band edges over many further k-points): 6.7 min on 16 vCPUs (AMD EPYC).", "Together these used 2.5 vCPU-hours."]}}